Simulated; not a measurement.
{"formula": "WPd12Zn3", "space_group": "P4/mmm", "property": "relaxed structure and formation energy", "method": {"name": "r²SCAN", "program": "dft", "known_error": "On alloys and other crystals with few anions or none in our tests, it missed measured formation enthalpies by 0.05 eV per atom and volumes by 1.5% on average. Its competing phases and elements may have used any of our builds. Put on one zero, their energies agreed within 0.13 meV per atom in nine of ten, but about one magnetic run in fifty ended in another state."}, "notes": ["A learned potential took the relaxation's first steps, and DFT finished it. No distortion of lower symmetry was looked for, except any that an order of spins or orbitals brings, so the crystal may be unstable against one.", "The values with spin–orbit coupling rest on a further run, with no atom moved. All the others leave it out.", "The hull is built from a list of measured and predicted phases of these elements, in the same method. Most of those were relaxed by a learned potential and then loosely by DFT, which in a few left the potential's cell as it was.", "In our tests the cohesive energies of 22 transition metals missed by 0.4 eV per atom on average, and a compound carries its elements' errors in proportion.", "The states at the Fermi level are averaged over about 0.1 eV.", "A label such as Pd1 counts that element's sites, in the structure's order.", "The formation energy is relative to bcc W, fcc Pd (ferromagnetic in r²SCAN, unlike the real metal; the moments lower that metal by about 10 meV per Pd atom) and hcp Zn.", "Our list of phases has no other structure of this formula, so none was compared."], "structure": {"cell": {"a": 3.868, "c": 15.644}, "sites": [["W", "1a", 0, 0, 0], ["Pd", "1c", 0.5, 0.5, 0], ["Pd", "1d", 0.5, 0.5, 0.5], ["Pd", "2h", 0.5, 0.5, 0.2479], ["Pd", "4i", 0, 0.5, 0.1214], ["Pd", "4i", 0, 0.5, 0.3752], ["Zn", "1b", 0, 0, 0.5], ["Zn", "2g", 0, 0, 0.255]], "relaxed_in": "r²SCAN", "before_relaxation": {"source": "a calculated one from the Alexandria database", "space_group": "P4/mmm", "cell": {"a": 3.911, "c": 15.774}, "sites": [["W", "1a", 0, 0, 0], ["Pd", "1c", 0.5, 0.5, 0], ["Pd", "1d", 0.5, 0.5, 0.5], ["Pd", "2h", 0.5, 0.5, 0.248], ["Pd", "4i", 0, 0.5, 0.1213], ["Pd", "4i", 0, 0.5, 0.3754], ["Zn", "1b", 0, 0, 0.5], ["Zn", "2g", 0, 0, 0.2548]]}}, "values": {"formation_energy_eV_per_atom": -0.268, "energy_above_hull_meV_per_atom": 47, "cohesive_energy_eV_per_atom": 4.12, "band_gap_eV": 0.0, "states_at_fermi_level_per_eV_per_atom": 0.67, "unenhanced_sommerfeld_coefficient_mJ_per_K2_per_mol_of_atoms": 1.59, "density_g_per_cm3": 11.76, "volume_Å3_per_atom": 14.63, "magnetic_order": "none", "formation_energy_with_spin_orbit_eV_per_atom": -0.265, "band_gap_with_spin_orbit_eV": 0.0, "states_at_fermi_level_with_spin_orbit_per_eV_per_atom": 0.66, "dimensions_of_bonding": 3, "is_polar": false, "nearest_neighbours_Å": {"Pd–Zn": 2.7, "Pd–Pd": 2.71, "W–Pd": 2.71}, "neighbours": {"W": "12 Pd (8 at 2.71 and 4 at 2.73 Å) [cuboctahedron]", "Pd1": "8 Pd at 2.71 Å and 4 W at 2.73 Å [cuboctahedron]", "Pd2, Pd3 and Pd5": "4 Zn at 2.70 to 2.75 Å and 8 Pd at 2.73 to 2.78 Å [cuboctahedron]", "Pd4": "2 W at 2.71 Å, 8 Pd (2 at 2.71, 4 at 2.73 and 2 at 2.77 Å) and 2 Zn at 2.85 Å [cuboctahedron]", "Zn1 and Zn2": "12 Pd at 2.70 to 2.85 Å [cuboctahedron]"}, "shortest_distances_of_other_pairs_Å": {"Zn–Zn": 3.83, "W–W": 3.87, "W–Zn": 3.99}, "lowest_mixture_of_other_formulas": [{"formula": "Pd2Zn", "space_group": "Pnma", "share_of_atoms": 0.562, "formation_energy_eV_per_atom": -0.48, "structure_is_from": "the Materials Project"}, {"formula": "WPd8", "space_group": "I4/mmm", "share_of_atoms": 0.422, "formation_energy_eV_per_atom": -0.107, "structure_is_from": "Alexandria"}, {"formula": "W", "share_of_atoms": 0.016}], "energy_above_that_mixture_meV_per_atom": 47}, "notes_on_the_results": {"notes": ["No lower state came from starting with parallel or opposed spins."]}, "run_times": {"relaxation_and_ground_state": ["The learned potential PET-MAD, first guess at the structure, which DFT may not use (16 atoms): 12 s on 4 vCPUs (AMD EPYC).", "r²SCAN single point, 4 runs (16 atoms): from 17 s (36 k-points, spin-polarised) to 23 s (196 k-points, light settings) on 4 vCPUs (Intel Xeon), summing to 84 s.", "r²SCAN single point, 9 runs: from 12 s (16 atoms, 243 k-points, spin-polarised, light settings) to 43 s (32 atoms, 100 k-points, spin-polarised, light settings) on 16 vCPUs (Intel Xeon), summing to 3.4 min.", "r²SCAN relaxation (16 atoms, 196 k-points, 5 steps): 11 s on 16 vCPUs (Intel Xeon).", "r²SCAN single point with band energies (16 atoms, 196 k-points, bands at 111 k-points): 17 s on 16 vCPUs (Intel Xeon).", "r²SCAN single point with density of states (16 atoms, 98 k-points, 784-point k-mesh for the density of states): 15 s on 16 vCPUs (Intel Xeon).", "r²SCAN+SOC single point with density of states (16 atoms, 98 k-points, 784-point k-mesh for the density of states): 52 s on 16 vCPUs (Intel Xeon).", "Together these used 85 vCPU-minutes."]}}